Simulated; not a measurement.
{"subject": "Diffusion of one Zr adatom on monolayer 1T-SnS₂", "series": ["Adatoms on monolayer 1T-SnS₂, in which the adatom changes", "Zr adatoms on free-standing monolayers, in which the monolayer changes"], "substrate": "The cell has Sn₁₆S₃₂ and one adatom, in 14.62 × 14.62 Å at 60°, and is 18.4 Å high. The sheet is free-standing, with no atom held, and its unstrained r²SCAN+rVV10 lattice constant is 3.655 Å. The clean slab was relaxed in each semilocal method, also from one random shake, which found nothing lower by over 0.02 eV.", "method": {"r²SCAN+rVV10": "Plane-wave PAW in the DFT code, with a cutoff of 450 eV (the middle of a smooth one), 2 × 2 k-points centred on Γ, Gaussian smearing of 0.01 eV extrapolated to zero, and a dipole correction. Spin is collinear, with a free moment. Each site and saddle is converged to 0.03 eV/Å on DFT's own forces, and each saddle's DFT curvature along its path is negative or nearly zero, unless a doubt says otherwise. Forces had an SCF tolerance of 1e-6 eV an atom, which is looser than the default. Each energy had the default, and the program's search for lower electronic states.", "rev-vdW-DF2": "Converged in the same way at its own lattice constant (+0.8%), with a cutoff of 420 eV. r²SCAN+rVV10's points didn't give its barriers, so it had a search of its own, from those paths.", "PBEsol": "Converged in the same way at its own lattice constant (-0.3%), with a cutoff of 420 eV. r²SCAN+rVV10's points didn't give its barriers, so it had a search of its own, from those paths.", "HSE06+D3(BJ)": "Single points on r²SCAN+rVV10's structures, at 420 eV, with the search for lower electronic states. D3 has its published weights, under which its coefficients can jump along a path, so the barriers are HSE06's without it. Only each route's highest saddle was repeated.", "search": "The learned potential PET-MAD-S v1.6.0 and then PET-OMat-S v1.0.0, corrected to this case's 96 r²SCAN+rVV10 points, proposed the structures. From 8 unlike places it found 2 sites and traced 1 path between sites. Exchange with the surface's atoms isn't covered. Every energy here is DFT's, but which sites a saddle joins, and the stability of each point in other directions, rest on that corrected potential.", "left_out": "The energies have no zero-point or thermal part, and no spin–orbit coupling. The cell is neutral, and the surface has no defects but those named."}, "known_errors": ["Against 87 measured barriers on flat faces, mostly of metals, r²SCAN+rVV10's median error is 26% (0.08 eV), more often too high than too low, which misses our mark of 20%. Between cases that share an adatom or a substrate and differ by over 0.1 eV, it has the right order in 169 of 186 pairs, with a mean error of 47% of the mean difference. The measurements have errors too, and those of different laboratories sometimes differ severalfold. Only 9 of them aren't on metals (Ge(001), Si(001), TiO2(110), graphene), and there the median error is 31% (0.09 eV), or 26% in PBEsol.", "Against 26 measured adsorption energies of metal atoms, nearly all on metals, r²SCAN+rVV10's median error is 26% (0.53 eV; always guessing the measured median gives 15%), and it binds too strongly in 21. That misses our mark of 10%.", "A harder search from other starts, begun on another potential, was made for 10 random cases of this sort. It changed 1 of 8 barriers by over 0.03 eV (+0.03 eV), and 1 more had a value in only one of the searches. Rearranged structures are only met by chance, and it met one over 0.1 eV below the usual search's lowest in none of those cases. In one its lowest site was 0.4 eV (15%) higher.", "In 5 random cases on sheets, a wider cell changed barriers by a mean of 0.01 eV (2% of their mean size) and at most 0.02 eV, and adsorption energies by a mean of 0.03 eV (1% of their mean size) and at most 0.08 eV. In 1 case the larger cell gave no barrier."], "meanings": "An adsorption energy is from the clean slab and the free atom, and is negative where the atom binds. A barrier for hopping is the highest saddle on the lowest route that was found from the adatom's lowest site to a copy of it, less that site's energy. A structure counts as rearranged, and not as a site, if an atom of the slab has left its place, or if the adatom lies over 2 Å below where it would touch the slab from above (by covalent radii).", "doubts": ["Some of these results are doubtful; see the notes after them."], "energies_eV": {"barrier for hopping, in the easiest direction": {"rev-vdW-DF2": 0.907, "PBEsol": 0.78}, "adsorption energy": {"r²SCAN+rVV10": -6.183, "rev-vdW-DF2": -7.098, "PBEsol": -7.253, "HSE06+D3(BJ)": -6.284}}, "not_found": ["r²SCAN+rVV10 has no barrier for hopping in the easiest direction, as it didn't converge on a saddle at the top of the path."], "agreement_between_methods": ["The barrier for hopping spans 0.127 eV among these 2 methods, or 15% of their mean size.", "The adsorption energy spans 1.070 eV among these 4 methods, or 16% of their mean size.", "They agree on the sign of each energy that more than one of them gives."], "rates_per_second": {"about": "At 25, 100, 250 and 400 °C, for crossing one copy of that saddle from the site that its barrier counts from, by transition-state theory with no tunnelling or recrossing. The prefactors haven't been checked against measurements, and an error of 0.1 eV in a barrier changes a rate 49-fold at 25 °C and 5.6-fold at 400 °C.", "hopping, in the easiest direction": {"prefactor": "6.2e12, 7.8e12, 1.1e13, 1.4e13 (assumed to be kT/h, so these rates may be tenfold off or more)", "rev-vdW-DF2": "2.9e-3, 4.4e0, 2.0e4, 2.3e6", "PBEsol": "4.1e-1, 2.3e2, 3.3e5, 2.0e7", "fastest_over_slowest": "1.4e2, 52, 17, 8.9"}}, "sites_and_saddles_in_r²SCAN+rVV10": {"lowest site": {"place": "the site above Sn", "nearest_neighbours_A": "3 S at 2.40, 1 Sn at 2.79", "height_over_the_clean_slab's_outermost_atom_A": 0.73, "most_displaced_atom_of_the_slab": "Sn, by 0.59 Å", "adatom's_Bader_charge_e": 1.8, "adatom's_Hirshfeld_moment_muB": 0.1, "cell's_moment_muB": 0.5, "atoms_around_the_adatom_A": "Zr 0.00 0.00 0.00; S -2.03 1.17 -0.51; S 2.03 1.17 -0.51; S 0.00 -2.35 -0.51; Sn 0.00 0.00 -2.79; S -3.65 -2.11 -0.73; S 3.65 -2.11 -0.72; S 0.00 4.22 -0.73"}}, "in_the_other_searches": {"rev-vdW-DF2": {"lowest site": {"place": "the site above Sn", "nearest_neighbours_A": "3 S at 2.40, 1 Sn at 2.81", "size_of_the_adatom's_moment_muB": 0.07}, "saddle of the easiest hop": {"nearest_neighbours_A": "1 S at 2.37, 1 S at 2.51, 1 S at 2.69, 1 S at 2.74, 1 Sn at 2.83", "size_of_the_adatom's_moment_muB": 0.0}}, "PBEsol": {"lowest site": {"place": "the site above Sn", "nearest_neighbours_A": "3 S at 2.39, 1 Sn at 2.78", "size_of_the_adatom's_moment_muB": 0.08}, "saddle of the easiest hop": {"nearest_neighbours_A": "1 S at 2.34, 1 S at 2.50, 1 S at 2.74, 1 Sn at 2.78, 1 Sn at 2.99", "size_of_the_adatom's_moment_muB": 0.0}}}, "clean_surface": {"band_edges_on_a_Γ_centred_3x3_mesh_from_the_vacuum_eV": {"r²SCAN+rVV10": [-7.12, -5.16], "HSE06+D3(BJ)": [-7.41, -4.94]}, "the_same_at_the_k_points_of_the_adatom's_runs,_which_can_miss_the_edges": {"r²SCAN+rVV10": [-7.12, -5.16], "HSE06+D3(BJ)": [-7.41, -4.94]}}, "free_atom": {"moment_muB": {"r²SCAN+rVV10": 4.0, "rev-vdW-DF2": 2.0, "PBEsol": 4.0, "HSE06+D3(BJ)": 4.0}, "note": "Each is that method's lowest state, while the real atom has 2 unpaired electrons (by ASE's table)."}, "notes_on_the_results": {"doubts": ["In r²SCAN+rVV10 the lowest site has partly filled or nearly touching levels, so the energy and moment there may depend on the cell and the k-mesh, and no polaron was sought.", "For the lowest site, the program warned in HSE06+D3(BJ) that the state's uneven filling of the k-points may be an artefact of exact exchange.", "In HSE06+D3(BJ) the lowest site has partly filled or nearly touching levels, so the energy and moment there may depend on the cell and the k-mesh, and no polaron was sought."]}, "run_times": ["r²SCAN+rVV10 scan of a sheet's lattice constant in the DFT code (3 atoms): 14 s on 8 vCPUs (AMD EPYC).", "r²SCAN+rVV10 relaxation of a clean slab (48 atoms): 58 s on 16 vCPUs (AMD EPYC).", "search for sites and paths on the learned potential PET-MAD-S v1.6.0 (49 atoms): 137 s on 8 vCPUs (AMD EPYC).", "r²SCAN+rVV10 single points that steer the search in the DFT code, 6 runs (49 atoms): 11 to 18 s each on one H100.", "search for sites and paths on the learned potential PET-MAD-S v1.6.0, corrected to the DFT points so far, 2 runs (49 atoms): 246 to 286 s each on 8 vCPUs (AMD EPYC, Intel Xeon).", "r²SCAN+rVV10 points that settle a minimum, and its search for lower states, in the DFT code, 4 runs (49 atoms): 35 to 56 s each on one H100.", "r²SCAN+rVV10 points that settle a saddle, and its search for lower states, in the DFT code, 8 runs (49 atoms): 38 to 382 s each on one H100.", "search for sites and paths on the learned potential PET-OMat-S v1.0.0, corrected to the DFT points so far, 15 runs (49 atoms): 82 to 963 s each on 8 vCPUs (AMD EPYC, Intel Xeon).", "r²SCAN+rVV10 single point of a clean slab, with the search for lower states, in the DFT code (48 atoms): 44 s on 16 vCPUs (AMD EPYC).", "r²SCAN+rVV10 states of a free atom in the DFT code (1 atoms): 291 s on 8 vCPUs (AMD EPYC).", "r²SCAN+rVV10 single point of a clean slab, for its band edges, in the DFT code (48 atoms): 8 s on one H200.", "rev-vdW-DF2 scan of a sheet's lattice constant in the DFT code (3 atoms): 21 s on 8 vCPUs (AMD EPYC).", "rev-vdW-DF2 relaxation of a clean slab, 2 runs (48 atoms): 14 to 67 s each on 16 vCPUs (AMD EPYC).", "rev-vdW-DF2 single point of a clean slab, with the search for lower states, in the DFT code (48 atoms): 38 s on 16 vCPUs (AMD EPYC).", "rev-vdW-DF2 states of a free atom in the DFT code (1 atoms): 60 s on 8 vCPUs (AMD EPYC).", "rev-vdW-DF2 points that settle a minimum, and its search for lower states, in the DFT code, 3 runs (49 atoms): 27 to 40 s each on one H100.", "rev-vdW-DF2 single points that steer the search in the DFT code, 6 runs (49 atoms): 13 to 19 s each on one H100.", "rev-vdW-DF2 points that settle a saddle, and its search for lower states, in the DFT code, 2 runs (49 atoms): 53 to 54 s each on one H100.", "PBEsol scan of a sheet's lattice constant in the DFT code (3 atoms): 15 s on 8 vCPUs (AMD EPYC).", "PBEsol relaxation of a clean slab, 2 runs (48 atoms): 8 to 37 s each on 16 vCPUs (AMD EPYC).", "PBEsol single point of a clean slab, with the search for lower states, in the DFT code (48 atoms): 32 s on 16 vCPUs (AMD EPYC).", "PBEsol states of a free atom in the DFT code (1 atoms): 100 s on 8 vCPUs (AMD EPYC).", "PBEsol points that settle a minimum, and its search for lower states, in the DFT code, 2 runs (49 atoms): 27 to 38 s each on one H100.", "PBEsol single points that steer the search in the DFT code, 6 runs (49 atoms): 10 to 16 s each on one H100.", "PBEsol points that settle a saddle, and its search for lower states, in the DFT code (49 atoms): 35 s on one H100.", "HSE06+D3(BJ) single point of a clean slab, with the search for lower states, in the DFT code (48 atoms): 22 s on one H200.", "HSE06+D3(BJ) states of a free atom in the DFT code (1 atoms): 517 s on 8 vCPUs (AMD EPYC).", "HSE06+D3(BJ) single point of a clean slab, for its band edges, in the DFT code (48 atoms): 8 s on one H200.", "HSE06+D3(BJ) single points, with the search for lower states, in the DFT code (49 atoms): 32 s on one H100."]}